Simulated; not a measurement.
{"material": "amorphous SiO₂/largely crystalline HfO₂ with an oxide layer of 75% Be and 25% Li", "family": "dipole layers between amorphous silica and largely crystalline hafnia", "design": {"dopant": "Li", "codopant": "Be", "share": 75}, "added_cations_1e14_per_cm2": {"Be": 5.44, "Li": 1.81}, "method": "Learned potentials made this structure. NEP89 quenched the two films, and PET-MAD relaxed them, and then, with every mass set to 25 u, melted the middle of the stack at 5000 K, held it at 3200 K for 4.5 ps, cooled it to 1400 K in 9 ps and then to 100 K, and relaxed it. r²SCAN at 500 eV (PAW, Γ point, dipole correction) then relaxed it for up to 12 steps, towards 0.12 eV/Å. Atoms tagged 0 stayed where the potentials put them, and those tagged 2 moved as one body. The undoped stacks' and crystalline oxides' values were calculated beforehand in the DFT code, with the same PAW files. A threshold shift is the vacuum step of a blank, which is the same stack with a layer of HfO₂, less this stack's.", "check_against_measurements": "This method missed its check: for six elements, differences between mean shifts were 0.32 V off, where 0.25 was allowed and predicting no change gives 0.44. That supports a large change's direction, and not its size. The other quantities are unchecked. No measured shift was compared for Be. No measured shift was compared for Li.", "limits": "There is no silicon channel, gate metal or fixed charge, and the layer was put at the interface by hand. The potentials have no explicit long-range electrostatics. PET-MAD's energies favour large dipoles more than r²SCAN's do, so it probably exaggerates differences between layers. The slab's free faces can set its gap. The melt's height is fixed by an assumed volume for each oxide, which the added thickness mostly repeats.", "note": "This is one small glass. Its step scatters from glass to glass by 0.6 to 1.2 V, depending on the layer, so only the mean of many is a prediction. A state's shares are as the DFT code divides it among the atoms, and another division would give other shares.", "zero_of_the_shifts": "The blank only adds HfO₂ to HfO₂, which should shift nothing, yet its vacuum step lies 0.26 ± 0.05 V from that of the stack with no layer, for an unknown cause. So the zero of these shifts is unsure by about that much, and those from the blank were mostly more negative than the measured ones. This layer's mean shift is negative from the blank and positive from the stack with no layer, so the calculation doesn't show which way it moves a threshold.", "threshold_shift_of_all_cells_V": {"mean": -0.21, "standard_error": 0.079, "cells": 128, "mean_from_the_stack_with_no_layer": 0.055}, "r2SCAN": {"vacuum_step_hafnia_less_silica_eV": -1.306, "slab_gap_eV": 2.702, "highest_filled_state_shares": {"O": 0.93, "Si": 0.04, "Hf": 0.0, "Be": 0.0, "Li": 0.03}, "lowest_empty_state_shares": {"O": 0.37, "Si": 0.02, "Hf": 0.6, "Be": 0.01, "Li": 0.0}, "threshold_shift_V": 0.852, "largest_force_left_eV_per_angstrom": 0.064, "dopants": {"Be": {"effective_coordination_number": 3.44, "oxygen_bond_angstrom": 1.597, "share_of_its_oxygens_on_Si": 0.44, "share_of_its_oxygens_on_Hf": 0.83}, "Li": {"effective_coordination_number": 2.15, "oxygen_bond_angstrom": 1.889, "share_of_its_oxygens_on_Si": 0.8, "share_of_its_oxygens_on_Hf": 0.6}}, "Si_O_Si_bridges": 39, "oxygens_on_one_Si": 17, "O_O_bonds": 0}, "structure_from_the_learned_potentials": {"cell_angstrom": [10.5, 10.5, 28.0], "elements": "O O Si Si Si O O O Si O O Si O O Si O Si O Si Si O O O O O Si O Si O O O O Si O Si Si O O Si O O O O Si O O O O O O Si O O Si O O O O O O Si O Si O Si Si O O O Si Si O O O O O O O Hf O O Hf O Hf O Hf Hf O Hf O Hf Hf O O Hf O O O Hf O O O O O O Hf O O Hf O O Hf O O Hf O Hf O Hf O Hf Hf Hf O Hf O Hf O O O Hf O O O O O O O O O Hf O O Hf Be O O Li Be O Be Be O O O O Be Li Be", "tags": "111000111001100110111010000111100000001000100111101011110011111010111000221111211121221112211211222122211221112111112111122122111212121122111112111111111111111", "positions_angstrom": [[2.938, 0.631, 12.645], [7.935, 8.874, 10.644], [3.312, 7.121, 12.775], [5.177, 0.056, 7.031], [10.236, 8.836, 7.417], [8.065, 0.122, 8.73], [2.302, 3.234, 12.142], [2.34, 9.404, 9.63], [7.024, 2.401, 12.103], [1.141, 4.42, 7.811], [4.697, 5.555, 5.851], [9.011, 4.629, 15.242], [9.547, 9.677, 13.227], [2.021, 5.082, 5.446], [1.091, 3.98, 6.245], [0.664, 8.548, 11.446], [4.906, 9.57, 15.589], [6.965, 6.523, 6.994], [8.883, 9.906, 9.885], [3.078, 4.49, 11.395], [9.163, 7.174, 12.085], [5.476, 10.496, 8.594], [8.302, 6.701, 9.455], [4.266, 1.364, 6.632], [8.49, 2.088, 7.002], [3.159, 6.142, 5.976], [2.283, 10.496, 5.661], [5.329, 0.585, 10.139], [0.356, 1.514, 12.977], [9.515, 0.47, 10.871], [1.304, 6.81, 9.415], [9.384, 10.019, 6.621], [2.674, 8.983, 6.175], [4.204, 9.258, 6.752], [2.622, 1.268, 6.645], [8.585, 3.684, 6.658], [8.774, 4.814, 7.838], [2.877, 6.382, 7.564], [2.451, 0.542, 9.671], [6.706, 0.15, 6.425], [2.934, 7.616, 5.293], [1.292, 8.655, 7.006], [5.39, 4.75, 14.837], [8.154, 0.487, 7.152], [1.854, 2.555, 6.066], [3.333, 8.51, 11.99], [2.72, 4.586, 9.81], [6.406, 1.657, 10.741], [3.852, 1.243, 10.074], [9.471, 7.399, 7.224], [1.796, 1.685, 12.154], [7.084, 4.106, 6.067], [5.185, 10.068, 11.406], [9.546, 0.58, 12.488], [6.666, 6.523, 17.474], [4.751, 6.592, 13.322], [10.009, 3.853, 5.812], [5.543, 4.683, 8.214], [3.953, 0.128, 16.374], [2.654, 7.388, 14.224], [7.991, 7.25, 10.948], [4.671, 4.4, 11.6], [1.204, 8.306, 10.01], [2.164, 1.002, 8.204], [4.008, 9.896, 12.524], [2.068, 5.464, 8.627], [10.376, 3.688, 14.918], [1.397, 1.239, 10.653], [8.179, 1.437, 12.797], [8.352, 6.4, 7.857], [6.032, 5.204, 6.741], [10.206, 9.215, 8.998], [9.274, 3.211, 21.063], [1.768, 10.072, 20.444], [8.421, 1.106, 15.78], [4.469, 3.648, 18.037], [7.532, 0.894, 18.54], [3.202, 8.172, 18.901], [3.21, 8.472, 20.892], [1.37, 7.132, 16.326], [7.396, 3.842, 18.732], [7.805, 9.837, 17.205], [9.852, 8.555, 22.707], [5.732, 3.492, 19.798], [1.798, 1.477, 22.369], [2.979, 1.435, 20.706], [3.757, 1.911, 17.22], [4.664, 5.579, 19.704], [6.162, 5.048, 12.817], [4.028, 3.254, 20.859], [8.585, 1.292, 20.858], [0.502, 10.49, 18.894], [8.306, 8.612, 18.885], [6.709, 4.628, 21.603], [5.856, 0.004, 19.86], [5.744, 2.306, 16.271], [9.665, 6.905, 20.822], [7.111, 7.618, 22.634], [5.836, 6.492, 21.682], [6.144, 2.762, 13.45], [9.779, 10.047, 20.567], [1.403, 3.427, 20.569], [1.879, 8.523, 22.523], [6.633, 1.964, 20.703], [6.484, 9.911, 15.665], [0.525, 6.798, 22.282], [1.622, 6.687, 20.584], [1.887, 2.642, 16.252], [5.198, 7.492, 18.34], [2.152, 4.88, 18.737], [1.791, 4.902, 22.592], [10.42, 1.535, 15.7], [0.921, 10.386, 15.217], [7.369, 3.877, 11.575], [7.621, 2.526, 17.215], [3.751, 6.182, 17.376], [8.618, 5.115, 20.824], [0.047, 7.339, 14.14], [0.412, 3.478, 18.728], [2.233, 5.127, 15.054], [1.814, 6.918, 18.254], [2.922, 5.048, 20.883], [0.41, 3.26, 22.263], [7.712, 3.693, 15.539], [8.281, 8.415, 21.229], [9.794, 1.295, 22.551], [0.162, 8.724, 15.958], [9.778, 5.117, 19.04], [10.103, 1.692, 19.464], [7.278, 10.208, 21.227], [4.039, 6.15, 15.321], [9.815, 5.086, 22.604], [0.561, 8.487, 18.205], [5.295, 8.263, 20.445], [7.334, 6.644, 20.142], [2.078, 1.468, 18.708], [3.84, 6.638, 21.944], [4.206, 10.396, 21.13], [4.647, 1.434, 19.063], [5.894, 9.379, 18.16], [8.497, 6.747, 17.974], [9.343, 5.607, 16.47], [9.75, 2.782, 17.256], [0.586, 10.145, 22.157], [1.426, 3.883, 15.388], [8.45, 5.432, 13.925], [8.782, 8.204, 16.405], [6.0, 4.319, 9.881], [3.774, 4.937, 18.306], [6.718, 6.545, 11.583], [10.214, 8.347, 12.658], [1.414, 6.584, 14.803], [4.684, 8.029, 16.118], [4.621, 9.678, 13.98], [9.986, 10.482, 17.186], [2.549, 5.921, 11.999], [9.338, 6.558, 13.469], [7.082, 0.817, 14.505], [6.112, 3.324, 15.06]]}, "structure_after_r2SCAN": {"cell_angstrom": [10.5, 10.5, 28.0], "elements": "O O Si Si Si O O O Si O O Si O O Si O Si O Si Si O O O O O Si O Si O O O O Si O Si Si O O Si O O O O Si O O O O O O Si O O Si O O O O O O Si O Si O Si Si O O O Si Si O O O O O O O Hf O O Hf O Hf O Hf Hf O Hf O Hf Hf O O Hf O O O Hf O O O O O O Hf O O Hf O O Hf O O Hf O Hf O Hf O Hf Hf Hf O Hf O Hf O O O Hf O O O O O O O O O Hf O O Hf Be O O Li Be O Be Be O O O O Be Li Be", "tags": "111000111001100110111010000111100000001000100111101011110011111010111000221111211121221112211211222122211221112111112111122122111212121122111112111111111111111", "positions_angstrom": [[2.881, 0.492, 12.613], [7.89, 8.835, 10.619], [3.25, 6.983, 12.721], [5.177, 0.056, 7.031], [10.236, 8.836, 7.417], [8.065, 0.122, 8.73], [2.283, 3.115, 12.113], [2.32, 9.382, 9.633], [6.998, 2.303, 12.09], [1.141, 4.42, 7.811], [4.697, 5.555, 5.851], [8.888, 4.419, 15.168], [9.47, 9.573, 13.22], [2.021, 5.082, 5.446], [1.091, 3.98, 6.245], [0.598, 8.491, 11.441], [4.772, 9.326, 15.525], [6.965, 6.523, 6.994], [8.858, 9.864, 9.872], [3.048, 4.369, 11.35], [9.082, 7.092, 12.062], [5.476, 10.496, 8.594], [8.293, 6.681, 9.448], [4.266, 1.364, 6.632], [8.49, 2.088, 7.002], [3.159, 6.142, 5.976], [2.283, 10.496, 5.661], [5.292, 0.518, 10.143], [0.341, 1.367, 12.991], [9.492, 0.403, 10.876], [1.303, 6.791, 9.418], [9.384, 10.019, 6.621], [2.674, 8.983, 6.175], [4.204, 9.258, 6.752], [2.622, 1.268, 6.645], [8.585, 3.684, 6.658], [8.774, 4.814, 7.838], [2.877, 6.382, 7.564], [2.433, 0.518, 9.662], [6.706, 0.15, 6.425], [2.934, 7.616, 5.293], [1.292, 8.655, 7.006], [5.276, 4.576, 14.757], [8.154, 0.487, 7.152], [1.854, 2.555, 6.066], [3.263, 8.357, 11.907], [2.711, 4.525, 9.769], [6.405, 1.533, 10.749], [3.83, 1.208, 10.096], [9.471, 7.399, 7.224], [1.759, 1.575, 12.138], [7.084, 4.106, 6.067], [5.111, 9.957, 11.367], [9.504, 0.48, 12.485], [6.532, 6.252, 17.384], [4.683, 6.466, 13.281], [10.009, 3.853, 5.812], [5.543, 4.683, 8.214], [3.819, -0.116, 16.297], [2.548, 7.213, 14.151], [7.916, 7.207, 10.926], [4.639, 4.284, 11.555], [1.192, 8.281, 10.023], [2.164, 1.002, 8.204], [3.928, 9.741, 12.467], [2.068, 5.464, 8.627], [10.222, 3.46, 14.83], [1.35, 1.18, 10.632], [8.169, 1.371, 12.798], [8.352, 6.4, 7.857], [6.032, 5.204, 6.741], [10.206, 9.215, 8.998], [9.076, 2.901, 20.968], [1.57, 9.762, 20.349], [8.274, 0.876, 15.694], [4.312, 3.359, 17.977], [7.36, 0.627, 18.45], [3.026, 7.871, 18.81], [3.013, 8.162, 20.798], [1.301, 6.928, 16.232], [7.216, 3.542, 18.675], [7.648, 9.556, 17.134], [9.655, 8.245, 22.612], [5.558, 3.207, 19.747], [1.601, 1.167, 22.274], [2.782, 1.125, 20.611], [3.584, 1.657, 17.136], [4.48, 5.282, 19.624], [6.117, 4.954, 12.786], [3.83, 2.944, 20.764], [8.388, 0.982, 20.763], [0.294, 10.191, 18.811], [8.137, 8.321, 18.806], [6.512, 4.318, 21.508], [5.657, -0.282, 19.775], [5.596, 2.09, 16.161], [9.467, 6.595, 20.727], [6.914, 7.308, 22.539], [5.638, 6.182, 21.587], [6.062, 2.593, 13.398], [9.581, 9.737, 20.472], [1.206, 3.117, 20.474], [1.682, 8.213, 22.428], [6.422, 1.642, 20.625], [6.346, 9.674, 15.602], [0.327, 6.488, 22.188], [1.424, 6.377, 20.489], [1.718, 2.445, 16.194], [5.055, 7.196, 18.269], [2.001, 4.582, 18.636], [1.594, 4.592, 22.497], [10.266, 1.293, 15.62], [0.841, 10.152, 15.255], [7.321, 3.783, 11.557], [7.454, 2.266, 17.122], [3.615, 5.89, 17.292], [8.421, 4.805, 20.729], [-0.054, 7.157, 14.087], [0.271, 3.166, 18.621], [2.075, 4.919, 14.944], [1.648, 6.62, 18.152], [2.724, 4.738, 20.788], [0.213, 2.95, 22.168], [7.577, 3.509, 15.49], [8.084, 8.105, 21.134], [9.597, 0.985, 22.456], [0.026, 8.473, 15.907], [9.618, 4.796, 18.965], [9.927, 1.392, 19.381], [7.08, 9.898, 21.132], [3.894, 5.938, 15.247], [9.617, 4.776, 22.509], [0.357, 8.164, 18.135], [5.098, 7.953, 20.35], [7.13, 6.346, 20.05], [1.87, 1.183, 18.601], [3.643, 6.328, 21.849], [4.009, 10.086, 21.036], [4.424, 1.112, 18.968], [5.745, 9.082, 18.091], [8.363, 6.48, 17.893], [9.273, 5.376, 16.4], [9.578, 2.519, 17.172], [0.389, 9.835, 22.062], [1.268, 3.67, 15.288], [8.337, 5.273, 13.869], [8.635, 7.938, 16.327], [5.972, 4.236, 9.85], [3.62, 4.654, 18.226], [6.65, 6.477, 11.55], [10.125, 8.244, 12.623], [1.314, 6.392, 14.711], [4.543, 7.789, 16.054], [4.515, 9.459, 13.917], [9.789, 10.199, 17.106], [2.492, 5.778, 11.963], [9.239, 6.4, 13.41], [6.918, 0.614, 14.444], [5.984, 3.143, 14.98]]}, "run_times": ["melt and quench of 2 cells with the learned potential PET-MAD, 64 runs (159 atoms): 2,230 to 5,603 s each on 4 vCPUs (AMD EPYC, Intel Xeon).", "r²SCAN relaxation, 128 runs (159 atoms): 107 to 1,411 s each on 16 vCPUs (AMD EPYC, Intel Xeon).", "HSE06 single point, 4 runs (159 atoms): 487 to 757 s each on 16 vCPUs (AMD EPYC, Intel Xeon)."]}